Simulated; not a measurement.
{"film": "amorphous In–Ga oxide (In:Ga = 3:1)", "defect": "an oxygen vacancy", "method": "Plane-wave PAW DFT in VASP 6.6.1, with the potentials In_d, Ga_d_GW, Zn, O and H, at 450 eV, in a periodic amorphous cell of about 72 metal atoms, made self-consistent at the one k-point (¼, ¼, ¼). Each run begins with a rough one in PBEsol, which in a charged cell gives a BRMIX warning, as it starts from neutral atoms. Every run is a single point at a structure that r²SCAN relaxed in our DFT code, in a cell that a learned potential had quenched. A defect's structure is a minimum from a search about one site. It needn't be the lowest there, nor its charge the stable one. The cell has one defect for about 100 O, and a uniform background cancels any charge. Its O are matched to the perfect film's by the least movement, which also names any vacant site, and a distance from the defect is from the nearest of that site and its H. r²SCAN and LAK are meta-GGAs, and HSE06 is a screened hybrid. A shift is a core electron's binding energy, as XPS sees it, less its element's mean in the perfect cell. An initial-state shift has no hole, and is that of the depth of r²SCAN's 1s level, for the metals too. A shift with the hole comes from the cost in total energy of taking an electron from one atom's O 1s, In 3d, Ga 2p or Zn 2p shell and out of the cell, while the valence electrons relax, without spin, and the atoms and the other core electrons are held. That cost less the 1s level's depth is set against its mean over eight O, or two atoms of that metal, drawn at random from the perfect cell, and the difference is added to the initial-state shift. A defect's cell is aligned with the perfect one on the levels of the half of the atoms that lie furthest from the defect. The atoms described are any hydroxyl's O, the nearest metal to any H on metal and, where electrons are trapped, the nearby metal or pair of metals whose spheres gain most s electrons in r²SCAN. Beside an H, those must also match the metals that hold the electrons in our DFT code. If that leaves no O or no metal, the most changed one is added, which is that within 4 Å whose 1s level the defect moves most, up or down. In, Ga and Zn count as bonded to O within 2.65, 2.35 and 2.5 Å, and to H within 2.45, 2.2 and 2.25, and H to O within 1.3.", "film's_making": "The film is modelled by 8 cubic, periodic and stoichiometric cells of 180 atoms, with no surface and no hydrogen of their own. A learned potential cooled each from a melt, at 10 K/ps from 1,900 to 700 K, at no pressure. r²SCAN relaxed the cells to zero pressure, though a cube keeps a shear stress of about 1 GPa, and aged them: it put a vacancy (neutral, and +2) or a proton at each O, or a hydride beside each metal atom, relaxed, undid that and relaxed again, and kept any form that was over 0.04 eV lower with no O–O or metal–metal bond. A wider search can still find lower ones. A sputtered or ALD film isn't made so, and its structure may differ.", "known_errors": "An initial-state shift can have the wrong sign beside a defect: in our first 450 or so defects, r²SCAN's hole added 0.4 to 1.0 eV at a hydroxyl, and took 0.3 to 1.0 eV from a metal with trapped electrons, 0.2 ± 0.1 from a hydride's metal and 0.1 ± 0.2 from an O beside a vacancy. Beside a charged defect that was alone, with no free carriers, the shifts would be roughly 0.2 eV higher for each positive charge and lower for each negative one, which can be 100% of them, and that isn't added. The few drawn atoms leave the zero of the shifts with a hole unsure by about 0.04 eV, or 8% of a shift of 0.5 eV. In five defects' cells, a cutoff of 600 eV or four k-points moved r²SCAN's shifts by at most 0.01 eV, or 2% of their mean size. Between gases, such shifts were within about 5% of those of PySCF with all electrons, though each metal had only two or three gases. No larger cell was tried, and no second code has repeated a film.", "lab_check": "Against hydroxyls' measured O 1s shifts in eight crystalline hydroxides and oxyhydroxides, r²SCAN's were 14% (0.16 eV) off on average, mostly too small, which passes our bar of 25%. LAK's and HSE06's were 12% off. In amorphous InGaZnO₄, ZnGa₂O₄ and ZnAl₂O₄, seven separations of O 1s from a metal's line, less the same in that metal's own oxide, were 92% (0.23 eV) off in r²SCAN, which misses that bar, though the sources themselves scatter by 0.1 to 0.3 eV. The shifts of metal–metal bonds in GaSe and InSe had the right sign and were 33% too small, but are too few for a test. No shift at a vacancy or a hydride was checked.", "series": "XPS shifts: oxygen vacancies in amorphous In–Ga oxide (In:Ga = 3:1)", "cell": {"name": "cell 2, site 136", "atoms_with_no_defect": "In54 Ga18 O108", "side_Å": 13.36, "film's_density_g/cm³": 6.51}, "charge": "+2", "metals_about_the_vacant_site_in_the_perfect_film": "In3Ga", "atoms_within_4_Å_of_the_defect_or_described_below,_by_their_numbers_in_this_cell,_xyz_in_Å": "the vacant site: 0.00 0.00 0.00; O 77: -1.46 -0.78 -0.60; O 107: 0.93 1.19 -1.20; Ga 63: -0.04 -0.29 -1.91; In 12: -0.32 -2.18 0.57; O 114: 1.11 -1.63 -1.29; In 9: -2.10 1.24 -0.44; In 51: 1.34 0.34 2.10; O 140: 1.32 -1.68 1.56; O 166: -1.82 1.85 1.51; O 117: -1.43 1.03 -2.51; O 129: -0.41 0.26 3.29; O 80: 0.73 2.46 2.19; O 172: 3.19 0.49 1.11; In 41: 2.98 1.53 -0.65; O 136: -1.79 -2.03 2.10; O 155: -1.30 3.26 -0.64; In 40: -0.03 2.70 -2.44; O 108: -1.05 -3.38 -0.90; O 115: -0.59 -1.42 -3.43; Ga 58: -2.31 0.77 2.97; Ga 67: -0.94 3.54 1.29", "about_this_form": ["The film doesn't go back once this defect is undone, so its changes include a lasting rearrangement."], "atoms": [{"line": "O 1s of atom 117", "is": "the most changed O within 4 Å", "neighbours_(and_how_many_O_each_metal_has)": "Ga at 2.01 Å (5 O), In at 2.18 Å (6 O), In at 2.18 Å (5 O), In at 2.19 Å (6 O)", "from_the_defect_Å": 3.07, "in_the_perfect_film": "Ga at 1.90 Å (4 O), In at 2.24 Å (5 O), In at 2.24 Å (6 O), In at 2.30 Å (6 O)", "moved_from_there_Å": 0.54, "initial-state_shift_in_r²SCAN_eV": 0.21, "of_which_the_change_from_the_perfect_film_eV": -0.62, "shift_with_the_hole_eV": {"r²SCAN": 0.15, "LAK": 0.14, "HSE06": 0.16}}, {"line": "In 3d of atom 51", "is": "the most changed metal within 4 Å", "neighbours": "O at 2.10, 2.10, 2.12, 2.17 and 2.21 Å; nearest metal In at 3.17 Å", "from_the_defect_Å": 2.52, "in_the_perfect_film": "O at 2.11, 2.13, 2.14, 2.20, 2.27 and 2.27 Å; nearest metal In at 3.11 Å", "moved_from_there_Å": 0.32, "initial-state_shift_in_r²SCAN_eV": 0.23, "of_which_the_change_from_the_perfect_film_eV": 0.62, "shift_with_the_hole_eV": {"r²SCAN": 0.15, "LAK": 0.16, "HSE06": 0.18}}], "other_atoms_within_4_Å": {"columns": "the atom (and its neighbours), its distance from the defect in Å, its initial-state shift in r²SCAN, and the change in that from the perfect film, in eV", "rows": ["O 77 (In3Ga, was In4) 1.76 0.32 0.28", "O 107 (In2Ga, was In3Ga) 1.93 -0.01 -0.21", "Ga 63 (5 O, was 4 O) 1.94 0.20 -0.19", "In 12 (5 O) 2.27 0.08 0.14", "O 114 (In3Ga) 2.36 0.02 -0.60", "In 9 (5 O, was 6 O) 2.48 0.10 -0.18", "O 140 (In3) 2.65 0.01 0.41", "O 166 (InGa2) 3.00 0.03 0.16", "O 129 (In3Ga) 3.33 0.06 0.29", "O 80 (In3Ga, was In3) 3.38 0.46 0.60", "O 172 (In3) 3.41 -0.01 0.34", "In 41 (5 O) 3.42 0.06 0.28", "O 136 (In4) 3.43 0.02 0.04", "O 155 (In3Ga) 3.57 0.58 -0.06", "In 40 (6 O) 3.64 -0.31 -0.39", "O 108 (In4) 3.65 0.41 0.23", "O 115 (In3Ga, was In4) 3.76 0.23 0.19", "Ga 58 (5 O) 3.84 0.24 0.25", "Ga 67 (5 O, was 4 O) 3.88 0.60 -0.01"]}, "initial-state_shifts_in_r²SCAN_of_the_cell's_107_O": {"mean_change_from_the_perfect_film_of_the_13_within_4_Å_eV": 0.08, "greatest_eV": {"here": 0.87, "at_the_same_sites_in_the_perfect_film": 0.83}, "number_over_+0.8_eV": {"here": 1, "at_the_same_sites_in_the_perfect_film": 1}}, "rough_addition_to_the_shifts_beside_the_defect_if_it_were_alone,_with_no_background_or_free_carriers,_as_a_point_charge_in_the_film's_calculated_static_permittivity_eV": 0.33, "mean_seconds_for_one_hole_on_16_vCPUs,_with_the_last_two_starting_from_r²SCAN's_orbitals": {"the start in PBEsol": 252, "r²SCAN": 352, "LAK": 412, "HSE06": 2038}, "run_times": ["r²SCAN ground state, with core levels and field gradients, in VASP, 2 runs (179 to 180 atoms): 739 to 1,031 s each on 16 vCPUs (AMD EPYC).", "single points with a core hole in r²SCAN, then LAK, then HSE06, in VASP, 2 runs (179 atoms): 2,618 to 3,495 s each on 16 vCPUs (AMD EPYC, Intel Xeon).", "LAK ground state, with core levels and field gradients, in VASP (179 atoms): 1,141 s on 16 vCPUs (AMD EPYC).", "HSE06 ground state, with core levels and field gradients, in VASP (179 atoms): 2,982 s on 16 vCPUs (AMD EPYC)."]}